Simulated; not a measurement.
{"formula": "MgAuAl", "space_group": "P-62m", "property": "relaxed structure and formation energy", "method": {"name": "r²SCAN", "program": "our DFT code", "known_error": "On alloys and other crystals with few anions or none in our tests, it missed measured formation enthalpies by 0.05 eV per atom and volumes by 1.5% on average. Its competing phases and elements may have used any of our builds. Put on one zero, their energies agreed within 0.13 meV per atom in nine of ten, but about one magnetic run in fifty ended in another state."}, "notes": ["A learned potential took the relaxation's first steps, and DFT finished it. No distortion of lower symmetry was looked for, except any that an order of spins or orbitals brings, so the crystal may be unstable against one.", "The values with spin–orbit coupling rest on a further run, with no atom moved. All the others leave it out. In our tests on six compounds, our DFT code and VASP differed by 0.01 eV per atom on average in the coupling's effect on the formation energy.", "The hull is built from a list of measured and predicted phases of these elements, in the same method. Most of those were relaxed by a learned potential and then loosely by DFT, which in a few left the potential's cell as it was.", "In our tests the cohesive energies of 22 transition metals missed by 0.4 eV per atom on average, and a compound carries its elements' errors in proportion.", "The states at the Fermi level are averaged over about 0.1 eV.", "A label such as Au1 counts that element's sites, in the structure's order.", "The formation energy is relative to hcp Mg, fcc Au and fcc Al."], "structure": {"cell": {"a": 6.745, "c": 4.114}, "sites": [["Mg", "3f", 0.4151, 0, 0], ["Au", "1a", 0, 0, 0], ["Au", "2d", "1/3", "2/3", 0.5], ["Al", "3g", 0.7551, 0, 0.5]], "relaxed_in": "r²SCAN", "before_relaxation": {"source": "a calculated one from the Alexandria database", "space_group": "P-62m", "cell": {"a": 7.003, "c": 3.914}, "sites": [["Mg", "3f", 0.4055, 0, 0], ["Au", "1a", 0, 0, 0], ["Au", "2d", "1/3", "2/3", 0.5], ["Al", "3g", 0.747, 0, 0.5]]}}, "values": {"formation_energy_eV_per_atom": -0.489, "energy_above_hull_meV_per_atom": 32, "cohesive_energy_eV_per_atom": 3.4, "band_gap_eV": 0.0, "states_at_fermi_level_per_eV_per_atom": 0.37, "unenhanced_sommerfeld_coefficient_mJ_per_K2_per_mol_of_atoms": 0.88, "density_g_per_cm3": 7.63, "volume_Å3_per_atom": 18.01, "magnetic_order": "none", "formation_energy_with_spin_orbit_eV_per_atom": -0.519, "band_gap_with_spin_orbit_eV": 0.0, "states_at_fermi_level_with_spin_orbit_per_eV_per_atom": 0.37, "dimensions_of_bonding": 3, "is_polar": false, "nearest_neighbours_Å": {"Au–Al": 2.6, "Mg–Au": 2.8}, "neighbours": {"Mg": "5 Au (1 at 2.80 and 4 at 2.89 Å), 6 Al (2 at 3.08 and 4 at 3.19 Å) and 4 Mg at 3.52 Å", "Au1": "6 Al at 2.64 Å and 3 Mg at 2.80 Å", "Au2": "3 Al at 2.60 Å and 6 Mg at 2.89 Å", "Al": "4 Au (2 at 2.60 and 2 at 2.64 Å), 2 Al at 2.86 Å and 6 Mg (2 at 3.08 and 4 at 3.19 Å)"}, "shortest_distances_of_other_pairs_Å": {"Au–Au": 3.89}, "lowest_mixture_of_other_formulas": [{"formula": "AuAl2", "space_group": "Fm-3m", "share_of_atoms": 0.5, "formation_energy_eV_per_atom": -0.483, "structure_is_from": "the Materials Project"}, {"formula": "Mg2Au", "space_group": "Pnma", "share_of_atoms": 0.5, "formation_energy_eV_per_atom": -0.512}], "energy_above_that_mixture_meV_per_atom": 9}, "notes_on_the_results": {"notes": ["The crystal lies 32 meV per atom above another structure of this formula, one built by analogy with a form of CaAuAl, in space group Pnma. That structure has a formation energy of −0.521 eV per atom and 18.0 Å³ per atom, and is listed with 12 atoms in its primitive cell. On its own mesh of k-points, that structure's gap is zero in r²SCAN.", "No lower state came from starting with parallel spins."]}, "run_times": {"relaxation_and_ground_state": ["The learned potential PET-MAD, first guess at the structure, which DFT may not use (9 atoms): 11 s on 4 vCPUs (AMD EPYC).", "Our DFT code, r²SCAN single point, 5 runs (9 atoms): from 11 s (243 k-points, light settings) to 25 s (768 k-points) on 4 vCPUs (Intel Xeon), summing to 98 s.", "Our DFT code, r²SCAN relaxation (9 atoms, 324 k-points, 6 steps): 29 s on 4 vCPUs (Intel Xeon).", "Our DFT code, r²SCAN single point with band energies (9 atoms, 360 k-points, bands at 134 k-points): 11 s on 16 vCPUs (Intel Xeon).", "Our DFT code, r²SCAN single point with density of states (9 atoms, 175 k-points, 1,400-point k-mesh for the density of states): 18 s on 4 vCPUs (Intel Xeon).", "Our DFT code, r²SCAN+SOC single point with density of states (9 atoms, 175 k-points, 1,400-point k-mesh for the density of states): 20 s on 16 vCPUs (Intel Xeon).", "Together these used 19 vCPU-minutes."]}}